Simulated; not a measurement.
{"formula": "CeMnPuO6", "space_group": "P4_2nm", "property": "refractive index and optical absorption", "method": {"name": "r²SCAN+U by independent particles, moved to HSE06's gap, without excitons, local fields, phonons or spin–orbit coupling", "program": "dft", "known_error": "We have no test on magnets, and in our tests on 54 other crystals with direct gaps over 1.2 eV, it missed the refractive index measured below the gap by 3% on average."}, "notes": ["Spin–orbit coupling, which is left out, splits a partly filled f shell, and may change the gap and this spectrum markedly.", "The onsets share the error of HSE06's gap. We have no test on such magnets, and in our tests on four magnetic dioxides of actinides HSE06 missed the measured gap by 0.3 eV on average.", "The remaining notes are on the crystal's structure and ground state.", "A partly filled 5f shell has several states in r²SCAN, and a calculation can end in one that is up to 0.1 eV per atom above the lowest, with another gap and another ranking of the magnetic orders.", "r²SCAN puts the filled 5f levels of plutonium too high and the empty ones too low, so the real gap may be much wider than r²SCAN's, as it was by 1.5 to 2 eV in our tests of three dioxides.", "r²SCAN+U can choose the wrong magnetic order, or give one to a crystal that really has none."], "caution": "Some of these results are doubtful; see the notes after them.", "structure": {"cell": {"a": 5.06, "c": 9.78}, "sites": [["Ce", "2a", 0, 0, 0], ["Mn", "2a", 0, 0, 0.327], ["Pu", "2a", 0, 0, 0.6568], ["O", "4c", 0.1768, 0.1768, 0.481], ["O", "4c", 0.1875, 0.1875, 0.8147], ["O", "4c", 0.1847, 0.1847, 0.1777]], "relaxed_in": "r²SCAN+U (U = 1 eV on Ce and 1.7 eV on Mn)", "starting_structure": "a calculated one from the Alexandria database"}, "values": {"refractive_index_at_long_wavelengths": 2.28, "electronic_permittivity": 5.18, "refractive_index_at_589_nm": 2.42, "refractive_index_at_589_nm_by_polarisation": {"across c": 2.28, "along c": 2.69}, "birefringence_at_long_wavelengths": 0.363, "birefringence_at_589_nm": 0.416, "abbe_number": null, "onset_of_direct_absorption_at_1_per_μm_eV": 2.48, "onset_above_band_gap_eV": 0.39, "onset_of_direct_absorption_at_10_per_μm_eV": 3.07, "direct_absorption_at_589_nm_per_μm": 0, "efficiency_of_an_ideal_solar_cell_0.5_μm_thick_by_direct_absorption_percent": 11.5}, "ground_state": {"method": "r²SCAN+U", "program": "dft", "energy_above_hull_meV_per_atom": 192, "magnetic_order": "ferromagnetic", "kind_of_order_is_decided_in_this_method": false}, "notes_on_the_results": {"notes": ["Every transition is moved up by 1.59 eV, which makes the least direct gap 2.28 eV, as in HSE06. The band gap in HSE06 is 2.09 eV, and without phonons nothing is absorbed between the two.", "The transition across r²SCAN+U's least direct gap, at A, is forbidden or nearly so: its Kane energy 2|p|²/m is under 0.01 eV. No transition at that point up to 3.0 eV higher has a mean Kane energy of 1 eV.", "Some polarisation reaches 1 per μm at 2.37 eV, and at 2.53 eV all of them do, a spread of 0.16 eV. By axis, it is first reached at 2.39 eV across c and 2.53 eV along c.", "Up to 9 eV, the mean ε₂, smoothed by 0.1 eV, has peaks of 2.9 at 4.0 eV and 6.1 at 5.9 eV.", "The mean index rises by 0.1680 from 656 to 486 nm, for an Abbe number of 8.5, which doesn't count, since the crystal absorbs at or near those wavelengths.", "Sunlight (AM1.5G) offers 12.6 mA/cm² above the band gap of 2.09 eV, of which a film 500 nm thick on a mirror, with no reflection at its front, absorbs 7.1 by direct transitions. With only the radiative loss of a perfect absorber with that gap, a film's efficiency would be 11.5%. That is as uncertain as the absorption near the edge.", "The shift exceeds the gap that it corrects, so the strength of the absorption near the edge is uncertain. Where that absorption is strong, the index is uncertain too, even at long wavelengths. In a magnet one shift for all transitions is crude, and those within an ion's own shell, which colour many such crystals, are missing. Its magnetic order, with its orbitals, has less symmetry than the given structure, and so adds to any difference between polarisations. Domains, or warmth, would average that part out. With Pu, spin–orbit coupling could lower the edge by anything from almost nothing to about 1.2 eV, and no value from this spectrum is corrected for that. If p, d or f levels of Pu form a band edge, spin–orbit coupling mixes them, which can brighten a weak or forbidden transition, though not one that parity forbids, and can shrink the spread between polarisations. r²SCAN+U misplaces the f levels of Ce and Pu, so the transitions from or to them are unreliable.", "The order of its spins splits polarisations that the given structure makes alike, so the spread of the onsets is unsure, and the birefringence may owe something to that order.", "The remaining notes are on the crystal's structure and ground state.", "The ground state's moments on plutonium are the spins alone, without the orbital moments that spin–orbit coupling brings. The real moments on plutonium, and their order, may be quite different, or they may vanish.", "The gap depends on the magnetic order: on the k-points of the final runs in r²SCAN+U, an order with opposed spins at +6.5 meV per Mn or Pu atom has a gap about 0.3 eV wider than the given order's.", "A distortion to a lower symmetry strains the crystal by up to 0.4% and shifts atoms by up to 0.02 Å, which is averaged out in the structure that is given."]}, "run_times": {"this_property": ["HSE06 single point with band energies, 2 runs (18 atoms, 32 k-points, bands at 6 k-points, spin-polarised): 15 to 22 min each on 16 vCPUs (Intel Xeon).", "PBEsol+U single point, 2 runs (18 atoms, 8 k-points, spin-polarised): 53 s each on 4 vCPUs (Intel Xeon).", "PBEsol+U search for the lowest filling of the orbitals (18 atoms, 8 k-points, spin-polarised, light settings): 2.3 min on 4 vCPUs (Intel Xeon).", "r²SCAN+U single point with independent-particle optics, 2 runs (18 atoms, 168 k-points, spin-polarised): 4.1 min (1 k-point for the optics, 82 empty bands) and 47 min (112 empty bands, k·p interpolation between the k-points) on 16 vCPUs (Intel Xeon).", "Together these used 24 vCPU-hours."]}}